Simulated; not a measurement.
{"formula": "Sr3CaN2Cl2", "space_group": "Cm", "property": "Bader charges", "method": {"name": "r²SCAN, with Bader's analysis of the density", "program": "our DFT code", "known_error": "In our tests on over 100 crystals, our DFT code's and VASP's mean charges of an element differed by 0.01 e in the median, and by about 0.3 e at most, in perchlorates, where our DFT code's match a calculation with all the electrons."}, "notes": ["A Bader charge is not an oxidation state: in a salt it's usually smaller, and in an alloy it also counts how the atoms share the space.", "Our own script averages the atoms' charges, and gives any maximum of the density on a bond between two like atoms of a non-metal or metalloid to those atoms.", "The remaining notes are on the crystal's structure and ground state.", "The gap in r²SCAN is typically 20 to 30% too narrow, by our tests."], "structure": {"cell": {"a": 14.048, "b": 3.827, "c": 6.634, "beta": 98.98}, "sites": [["Sr", "2a", 0, 0, 0], ["Sr", "2a", 0.1959, 0, 0.7326], ["Sr", "2a", 0.5031, 0, 0.4993], ["Ca", "2a", 0.6852, 0, 0.2241], ["N", "2a", 0.1004, 0, 0.3594], ["N", "2a", 0.5983, 0, 0.8719], ["Cl", "2a", 0.3411, 0, 0.123], ["Cl", "2a", 0.846, 0, 0.6058]], "relaxed_in": "r²SCAN", "starting_structure": "a calculated one from the Materials Project"}, "values": {"mean_charges_e": {"Sr": 1.44, "Ca": 1.46, "N": -2.02, "Cl": -0.87}, "mean_basin_volumes_Å3": {"Sr": 18.6, "Ca": 14.0, "N": 22.3, "Cl": 30.9}}, "ground_state": {"method": "r²SCAN", "program": "our DFT code", "energy_above_hull_meV_per_atom": 13, "magnetic_order": "none"}, "run_times": {"this_property": ["Our DFT code, r²SCAN single point with Bader charges (8 atoms, 240 k-points): 26 s on 4 vCPUs (Intel Xeon)."]}}